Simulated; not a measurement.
{"formula": "Ce2FeO5", "space_group": "Pnma", "property": "magnetic ground state among collinear orders", "method": {"name": "r²SCAN+U (U = 1 eV on Ce and 2.5 eV on Fe)", "program": "dft", "known_error": "On oxides and halides with a U in our tests, it told rightly whether a magnet has a net moment or is an antiferromagnet in 158 of 184, missed measured ordered moments by 0.3 μB on average, and gave an order to 10 of 11 that really have none."}, "notes": ["The moments are spins alone, and a site's is that within a sphere whose radius is about 0.4 of its atom's shortest bond.", "A label such as Ce1 counts that element's sites, in the structure's order.", "The electrons with a U may settle in several states, and this is the lowest that a search found in this cell. The moment on Ce is the spin alone, without the orbital moment, which opposes the spin and is usually larger.", "In our tests on oxides, the gap in r²SCAN with a U missed measured ones by 0.5 eV on average, and was about as often too wide as too narrow."], "caution": "Some of these results are doubtful; see the notes after them.", "values": {"magnetic_order": "antiferromagnetic", "kind_of_order_is_decided_in_this_method": true, "net_moment_μB_per_formula_unit": 0.0, "site_moments_μB": {"Ce1": [0.5, -0.5], "Ce2": [0.5, -0.5], "Fe": [3.78, -3.78], "O1": [0.16, -0.16], "O2": [0.1, -0.1], "O4": [0.11, -0.11]}, "list_of_orders": [{"order": "the ground state's order (spins opposed in all of the Fe–Fe pairs at 3.80 Å, all at 6.07 Å, half of the Ce1–Ce2 pairs at 3.80 Å, none of the Ce1–Ce1 pairs at 5.40 Å and all of the Ce2–Fe pairs at 3.63 Å)", "energy_meV_per_magnetic_atom": -60}, {"order": "spins opposed in all of the Fe–Fe pairs at 3.80 Å, none at 6.07 Å, half of the Ce1–Ce2 pairs at 3.80 Å, all of the Ce1–Ce1 pairs at 5.40 Å and all of the Ce2–Fe pairs at 3.63 Å", "energy_meV_per_magnetic_atom": -59}, {"order": "spins opposed in all of the Fe–Fe pairs at 3.80 Å, all at 6.07 Å, half of the Ce1–Ce2 pairs at 3.80 Å, all of the Ce1–Ce1 pairs at 5.40 Å and none of the Ce2–Fe pairs at 3.63 Å", "energy_meV_per_magnetic_atom": -59}, {"order": "parallel spins", "energy_meV_per_magnetic_atom": 0}]}, "structure": {"cell": {"a": 10.7, "b": 3.804, "c": 11.371}, "sites": [["Ce", "4c", 0.0995, 0.25, 0.2207], ["Ce", "4c", 0.1419, 0.25, 0.5621], ["Fe", "4c", 0.1881, 0.25, 0.8762], ["O", "4c", 0.0251, 0.25, 0.8178], ["O", "4c", 0.2194, 0.25, 0.0456], ["O", "4c", 0.2485, 0.25, 0.382], ["O", "4c", 0.2739, 0.25, 0.7241], ["O", "4c", 0.4853, 0.25, 0.0974]], "relaxed_in": "r²SCAN+U (U = 1 eV on Ce and 2.5 eV on Fe)", "starting_structure": "a calculated one from the Alexandria database"}, "ground_state": {"method": "r²SCAN+U", "program": "dft", "energy_above_hull_meV_per_atom": 53}, "notes_on_the_results": {"notes": ["By their coarse meshes of k-points, the list's energies can be several meV off.", "The lowest calculated mixture of competing phases rests on the fitted energy of Fe, with which that metal's compounds are usually off by 0.1 eV for each of its atoms, and seldom by over 0.3. Alloys and other metal-rich compounds of Fe are left out in r²SCAN+U, and one of them might lower the mixture.", "Fe spins are opposed in all of the Fe–Fe pairs at 3.80 Å and in half at 5.27 Å. Ce spins are opposed in all of the Ce2–Ce2 pairs at 3.80 Å and in half at 3.85 Å. The spins form (011) layers 1.1 to 2.5 Å apart, two up and two down. The pairs of Fe spins that O bridges at over 140° are Fe–O–Fe at 3.80 Å (141°), all opposed.", "This is the lowest state found from 34 collinear starts. The list's distances and energies, per magnetic atom, are from rougher runs with fewer k-points, on the structure relaxed from parallel spins. With the two compared states relaxed and with the full k-points, this state lies 38 meV per magnetic atom below parallel spins. The list leaves out further states, from −59 up. The atoms that count as magnetic here are half of the Ce and all of the Fe."]}}